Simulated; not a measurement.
{"formula": "FePd9Sn2", "space_group": "P4/mmm", "property": "plasma frequency and Fermi velocity", "method": {"name": "r²SCAN", "program": "The DFT code and BoltzTraP2 26.3.1", "known_error": "In our tests on 28 metals, its plasma frequencies missed the measured ones by 13% in the median and were mostly too high, most of all in the magnets Fe and FeSn, at 1.7 and 2.6 times the measured."}, "notes": ["BoltzTraP2 interpolated the bands from 300 irreducible k-points. The sums over the Fermi surface are at 300 K, without spin–orbit coupling. The plasma frequency is Drude's, unscreened. All electrons are taken to have one mean free path λ, which isn't calculated. Correlations that make electrons heavier are left out.", "These are the figures of the magnetic order that is given, and can change much with that order.", "The remaining notes are on the crystal's structure and ground state.", "r²SCAN puts the magnetic metals Cr, Fe and Co too low in energy beside many of their compounds, so one that has been made can seem unstable, most of all where that element is among its competing phases.", "r²SCAN can give a metal moments that are too large, or that the real one lacks, and can choose the wrong order."], "structure": {"cell": {"a": 3.969, "c": 11.799}, "sites": [["Fe", "1a", 0, 0, 0], ["Pd", "1c", 0.5, 0.5, 0], ["Pd", "2e", 0, 0.5, 0.5], ["Pd", "2h", 0.5, 0.5, 0.3299], ["Pd", "4i", 0, 0.5, 0.1575], ["Sn", "2g", 0, 0, 0.3281]], "relaxed_in": "r²SCAN", "starting_structure": "a calculated one from the Alexandria database"}, "values": {"plasma_frequency_eV": 3.27, "rms_fermi_velocity_1e5_m_per_s": 3.71, "resistivity_times_mean_free_path_1e-16_ohm_m2": 20.5, "lowest_plasma_frequency_eV": 3.09, "highest_plasma_frequency_eV": 3.36, "resistivity_times_mean_free_path_along_best_axis_1e-16_ohm_m2": 20.1, "resistivity_times_mean_free_path_along_worst_axis_1e-16_ohm_m2": 21.3, "spin_polarisation_of_current_percent": 52}, "ground_state": {"method": "r²SCAN", "program": "dft", "energy_above_hull_meV_per_atom": 17, "magnetic_order": "ferromagnetic"}, "notes_on_the_results": {"notes": ["The plasma frequency is 3.36 eV in the ab plane and 3.09 along c, with a root mean square of 3.27.", "The resistivity times λ is 20.1 × 10⁻¹⁶ Ω m² in the ab plane and 21.3 along c, with a harmonic mean of 20.5.", "The mean plasma frequency is 2.86 eV for the majority spin and 1.60 eV for the minority spin, which add in squares. In these sums the two spins have 0.16 and 0.30 states per eV and atom, with root-mean-square velocities of 5.52 and 2.24 × 10⁵ m/s. With one relaxation time, the current's spin polarisation is 52%, in favour of the majority spin."]}, "run_times": {"this_property": ["r²SCAN single point with band energies, 5 runs (12 atoms, 648 k-points, spin-polarised): from 24 s (bands at 56 k-points) to 69 s (bands at 320 k-points) on 16 vCPUs (AMD EPYC), summing to 3.7 min.", "BoltzTraP2, band interpolation and Boltzmann transport, 3 runs (12 atoms, 20 bands): from 6 s (56 irreducible k-points) to 6 s (300 irreducible k-points) on 4 vCPUs (Intel Xeon), summing to 18 s.", "Together these used 60 vCPU-minutes."]}}